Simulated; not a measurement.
{"molecule": "NbF5(C2H4)", "what": "How (ethylene)pentafluoroniobium ionises, takes up an electron and breaks into ions, in the gas", "formula": "C2H4F5Nb", "ligands": {"C2H4": "ethylene"}, "about": "Each species is calculated as one molecule in vacuum, in its lowest form found. Molecules are chosen to fill series, and some have never been made.", "series": ["The ions of NbF5L (L neutral), in the gas", "Ions by the loss of F from NbF5L (L neutral), in the gas", "Ions by the loss of L from NbF5L (L neutral), in the gas"], "method": {"program": "PySCF 2.15.1, with density fitting. Our own code converges most of its orbitals, by direct minimisation, moves the atoms, and does some of its sums in a faster order.", "structures": "Relaxed in ωB97X-D3(BJ) and def2-TZVP (def2-SVP on C and H past 12 atoms), with core potentials beyond Kr, and with diffuse s and p functions for an anion. Differences of its forces gave the harmonic vibrations. Hirshfeld's charges and spins rest on spherical, spin-restricted Hartree–Fock atoms in their ground configurations, with fractional fillings.", "search": "A neutral's shapes, conformers and spins were searched with the learned potential OrbMol-v2, and then with DFT. Each ion was relaxed in its likely spins, first in def2-SVP, from the neutral's structure, from forms that the potential proposed and, with up to 8 atoms, from stretched and bent ones. It's the lowest form that any start reached, even if its bonds changed. Other isomers weren't searched for, and may lie lower.", "energies": "Differences of single points on those structures, with all electrons and scalar relativity (X2C), in x2c-TZVPPall with diffuse s, p and d functions (on H, x2c-TZVPall with a diffuse s). Each electronic state is the lowest found in ωB97X-D3(BJ), and the other methods start from it. Open shells are unrestricted, and so is a singlet where that was found to lower it. The main method is ωB97M-V, whose VV10 term is added after convergence, and B2GP-PLYP is a double hybrid. Each species has the spin that is lowest in ωB97M-V, unless all three other functionals put another lower. PBE0, and r²SCAN more so, tend to spread a hole or an extra electron too widely, which makes such ions too stable. An anion counts only if it holds its electron, in ωB97M-V and at its own structure, since the energy of one that doesn't depends on the basis.", "shared_terms": "Every method's value includes the same spin–orbit shift, from two-component X2C with Boettger's screening, in a split-valence basis, with 30% exact and 70% non-collinear Slater exchange, whose spin part is scaled where a transition metal's spin would otherwise change. In tests that scaling itself lowered a state by up to 0.14 eV (2% of an ionisation energy), and which states had it isn't recorded. The shift can also miss much of a degenerate level's lowering, which matters most in small radicals of heavy metals. Adiabatic values and thresholds are for 0 K, with the same unscaled zero-point energies. Vertical ones have none. An affinity is positive where the anion lies below the neutral.", "neutrals_whose_search_was_refined_in_PBE0-D3(BJ)_in_dft": ["NbF5(C2H4)", "NbF5", "C2H4"]}, "checks_against_measurements": ["On 24 measured vertical ionisation energies of transition metals' compounds (d⁰ and d¹⁰ halides and oxides, metallocenes and two carbonyls), ωB97M-V is off by a mean of 0.22 eV (2.3%), which passes the limit of 5% that was set beforehand, as do its trends. It had no case like this one, so this counts as unchecked.", "On 23 measured adiabatic ionisation energies of transition metals' compounds (small oxides, carbonyls, Cp compounds and three monofluorides), ωB97M-V is off by a mean of 0.22 eV (2.9%), which passes the limit of 5% that was set beforehand, as do its trends. It had no case like this one, so this counts as unchecked.", "On 36 measured adiabatic electron affinities of transition metals' compounds (mostly oxides and carbonyls, with only two halides), ωB97M-V is off by a mean of 0.20 eV (9.8%), which passes the limit of 12% that was set beforehand, as do its trends. It had no case like this one, so this counts as unchecked.", "On 14 measured vertical detachment energies (two thirds of them of metal halides' closed-shell anions), ωB97M-V is off by a mean of 0.13 eV (2.7%), but that is too few to judge. It gave no value for 1 more. Its mean signed error is -2.0%, and its largest is 0.22 eV. Its differences between related molecules are 17% off, and 5 of the 5 that are clearly not zero have the right sign. The other methods' mean errors are PBE0-D3(BJ) 11.1% on 14, r²SCAN-D4 15.0% on 14, B2GP-PLYP-D3(BJ) 5.4% on 14, CCSD(T) 1.2% on 14.", "On 16 measured thresholds of dissociative ionisation (of halomethanes, three hydrides and three carbonyls), ωB97M-V is off by a mean of 0.25 eV (2.1%), which passes the limit of 3% that was set beforehand, as do its trends. It had no case like this one, so this counts as unchecked.", "Vertical affinities and the other thresholds have no check of their own."], "check_of_the_search": "120 of these molecules, of up to 25 atoms, were drawn at random and calculated again from other starts, with twice the search. Of 63 main-group ones, 59 kept their ionisation energies and adiabatic affinity within 0.05 eV (about 0.5% of an ionisation energy), and in 1 a value changed by over 0.2 eV or only one search found the ion. Of 57 with a transition metal, 54 kept their ionisation energies and adiabatic affinity within 0.05 eV (about 0.5% of an ionisation energy), and in none a value changed by over 0.2 eV or only one search found the ion.", "check_in_a_second_code": "Psi4 1.11 repeated ωB97M-V's single points for 56 small molecules drawn at random, from its own first guess and with no search for the electronic state. Of 99 adiabatic ionisation energies and affinities, 88 agree within 0.02 eV (about 0.2% of an ionisation energy, or 1% of an affinity), and 9 differ by over 0.1 eV. In 8 of those Psi4's total energies are the higher, as they would be if it stopped in a higher state. The median difference is 0.3 meV. ", "ionisation": {"vertical_ionisation_energy": {"eV": {"ωB97M-V": 11.71, "PBE0-D3(BJ)": 11.6, "r²SCAN-D4": 11.41, "B2GP-PLYP-D3(BJ)": 11.73}, "agreement": "They agree on its sign, and span 0.32 eV (3% of ωB97M-V's).", "of_which_eV": {"spin–orbit": 0.0}}, "adiabatic_ionisation_energy": {"the_ion_is": "loosely held pieces", "eV": {"ωB97M-V": 10.07, "PBE0-D3(BJ)": 9.95, "r²SCAN-D4": 9.88, "B2GP-PLYP-D3(BJ)": 10.12}, "agreement": "They agree on its sign, and span 0.24 eV (2% of ωB97M-V's).", "of_which_eV": {"zero-point": -0.06, "spin–orbit": 0.0}}, "the_ion's_relaxation_from_the_neutral's_structure_in_ωB97M-V_eV": -1.58, "the_orbital_that_is_emptied_in_ωB97M-V": {"percent_on": {"C 2p": 82, "F 2p": 12, "beyond the free atoms' filled and partly filled shells": 4}, "rms_radius_Å": 1.6, "without_that_electron_it_is_a": "doublet"}, "notes": ["NbF5(C2H4)⁺ has 2 stretched or broken Nb–C bonds (3.92, 4.59 Å). Without the long bonds, its pieces are NbF5 (Hirshfeld charge +0.29) and C2H4 (Hirshfeld charge +0.71). DFT tends to favour such a sharing of the charge falsely.", "A spectrum is unlikely to show the adiabatic value, since that form is so unlike the neutral, and a barrier may lie between them."]}, "attachment": {"vertical_electron_affinity": {"eV": {"ωB97M-V": 1.12, "PBE0-D3(BJ)": 1.1, "r²SCAN-D4": 0.92, "B2GP-PLYP-D3(BJ)": 0.99}, "agreement": "They agree on its sign, and span 0.20 eV (18% of ωB97M-V's).", "of_which_eV": {"spin–orbit": 0.0}}, "adiabatic_electron_affinity": {"eV": {"ωB97M-V": 2.06, "PBE0-D3(BJ)": 2.06, "r²SCAN-D4": 2.03, "B2GP-PLYP-D3(BJ)": 1.94}, "agreement": "They agree on its sign, and span 0.12 eV (6% of ωB97M-V's).", "of_which_eV": {"zero-point": 0.05, "spin–orbit": 0.0}}, "anion's_vertical_detachment_energy": {"eV": {"ωB97M-V": 2.94, "PBE0-D3(BJ)": 2.95, "r²SCAN-D4": 2.78, "B2GP-PLYP-D3(BJ)": 2.78}, "agreement": "They agree on its sign, and span 0.17 eV (6% of ωB97M-V's).", "of_which_eV": {"spin–orbit": 0.0}}, "the_ion's_relaxation_from_the_neutral's_structure_in_ωB97M-V_eV": -0.9, "the_extra_electron's_orbital_in_the_relaxed_anion_in_ωB97M-V": {"percent_on": {"Nb 4d": 51, "C 2p": 22, "F 2p": 18, "beyond the free atoms' filled and partly filled shells": 7}, "rms_radius_Å": 1.7, "without_that_electron_it_is_a": "singlet"}}, "breaking": {"a_threshold_is": "The least energy that an electron has to bring, for two parts at rest in their lowest forms. An ion can appear later than that, since no barrier or rate of breaking is calculated, and attachment happens only at the molecule's resonances, which aren't calculated either. A negative threshold means that the step gives out energy. To break a bond into neutrals or an ion pair, an electron usually has to excite the molecule first, which can take several eV more than the energy given. Only the breaks that are listed were calculated, and another, such as one within a ligand or the loss of H2 or HX, may need less.", "breaks": [{"parts": [{"species": "NbF4(C2H4)", "name": "(ethylene)tetrafluoroniobium", "spins": {"NbF4(C2H4)": "doublet", "NbF4(C2H4)⁺": "singlet", "NbF4(C2H4)⁻": "singlet"}, "in_ωB97M-V_eV": {"adiabatic ionisation energy": 7.73, "adiabatic electron affinity": 2.45}}, {"species": "F", "name": "fluorine atom", "spins": {"F": "doublet", "F⁺": "triplet", "F⁻": "singlet"}, "in_ωB97M-V_eV": {"adiabatic ionisation energy": 17.43, "adiabatic electron affinity": 3.34}}], "thresholds": [{"bond dissociation energy at 0 K": "NbF5(C2H4) → NbF4(C2H4) + F", "eV": {"ωB97M-V": 5.1, "PBE0-D3(BJ)": 4.94, "r²SCAN-D4": 5.2, "B2GP-PLYP-D3(BJ)": 5.21}, "agreement": "They agree on its sign, and span 0.27 eV (5% of ωB97M-V's).", "of_which_eV": {"zero-point": -0.08, "spin–orbit": 0.0}}, {"dissociative ionisation": "e⁻ + NbF5(C2H4) → NbF4(C2H4)⁺ + F + 2 e⁻", "eV": {"ωB97M-V": 12.83, "PBE0-D3(BJ)": 12.67, "r²SCAN-D4": 12.84, "B2GP-PLYP-D3(BJ)": 12.81}, "agreement": "They agree on its sign, and span 0.17 eV (1% of ωB97M-V's).", "of_which_eV": {"zero-point": -0.05, "spin–orbit": 0.0}, "dissociation_energy_of_NbF5(C2H4)⁺_into_these_in_ωB97M-V_eV": 2.76}, {"dissociative ionisation": "e⁻ + NbF5(C2H4) → NbF4(C2H4) + F⁺ + 2 e⁻", "eV": {"ωB97M-V": 22.53, "PBE0-D3(BJ)": 22.37, "r²SCAN-D4": 22.72, "B2GP-PLYP-D3(BJ)": 22.58}, "agreement": "They agree on its sign, and span 0.35 eV (2% of ωB97M-V's).", "of_which_eV": {"zero-point": -0.08, "spin–orbit": 0.0}, "dissociation_energy_of_NbF5(C2H4)⁺_into_these_in_ωB97M-V_eV": 12.47}, {"dissociative attachment": "e⁻ + NbF5(C2H4) → NbF4(C2H4)⁻ + F", "eV": {"ωB97M-V": 2.66, "PBE0-D3(BJ)": 2.5, "r²SCAN-D4": 2.81, "B2GP-PLYP-D3(BJ)": 2.65}, "agreement": "They agree on its sign, and span 0.31 eV (12% of ωB97M-V's).", "of_which_eV": {"zero-point": -0.16, "spin–orbit": 0.0}, "dissociation_energy_of_NbF5(C2H4)⁻_into_these_in_ωB97M-V_eV": 4.72}, {"dissociative attachment": "e⁻ + NbF5(C2H4) → NbF4(C2H4) + F⁻", "eV": {"ωB97M-V": 1.77, "PBE0-D3(BJ)": 1.72, "r²SCAN-D4": 1.91, "B2GP-PLYP-D3(BJ)": 1.86}, "agreement": "They agree on its sign, and span 0.19 eV (11% of ωB97M-V's).", "of_which_eV": {"zero-point": -0.08, "spin–orbit": 0.0}, "dissociation_energy_of_NbF5(C2H4)⁻_into_these_in_ωB97M-V_eV": 3.83}, {"ion pair": "e⁻ + NbF5(C2H4) → NbF4(C2H4)⁺ + F⁻ + e⁻", "eV": {"ωB97M-V": 9.5, "PBE0-D3(BJ)": 9.45, "r²SCAN-D4": 9.56, "B2GP-PLYP-D3(BJ)": 9.45}, "agreement": "They agree on its sign, and span 0.11 eV (1% of ωB97M-V's).", "of_which_eV": {"zero-point": -0.05, "spin–orbit": 0.0}}]}, {"parts": [{"species": "NbF5", "name": "niobium pentafluoride", "spins": {"NbF5": "singlet", "NbF5⁺": "doublet", "NbF5⁻": "doublet"}, "in_ωB97M-V_eV": {"adiabatic ionisation energy": 13.22, "adiabatic electron affinity": 1.96}}, {"species": "C2H4", "name": "ethylene", "spins": {"C2H4": "singlet", "C2H4⁺": "doublet"}, "in_ωB97M-V_eV": {"adiabatic ionisation energy": 10.23}, "notes": ["No form of C2H4⁻ was found that holds its electron and lies less than 1 eV above C2H4, in ωB97X-D3(BJ) and without zero-point energy."]}], "thresholds": [{"bond dissociation energy at 0 K": "NbF5(C2H4) → NbF5 + C2H4", "eV": {"ωB97M-V": 0.37, "PBE0-D3(BJ)": 0.33, "r²SCAN-D4": 0.36, "B2GP-PLYP-D3(BJ)": 0.38}, "agreement": "They agree on its sign, and span 0.05 eV (14% of ωB97M-V's).", "of_which_eV": {"zero-point": -0.08, "spin–orbit": 0.0}}, {"dissociative ionisation": "e⁻ + NbF5(C2H4) → NbF5⁺ + C2H4 + 2 e⁻", "eV": {"ωB97M-V": 13.59, "PBE0-D3(BJ)": 13.46, "r²SCAN-D4": 13.57, "B2GP-PLYP-D3(BJ)": 13.61}, "agreement": "They agree on its sign, and span 0.15 eV (1% of ωB97M-V's).", "of_which_eV": {"zero-point": -0.1, "spin–orbit": 0.0}, "dissociation_energy_of_NbF5(C2H4)⁺_into_these_in_ωB97M-V_eV": 3.52}, {"dissociative ionisation": "e⁻ + NbF5(C2H4) → NbF5 + C2H4⁺ + 2 e⁻", "eV": {"ωB97M-V": 10.61, "PBE0-D3(BJ)": 10.54, "r²SCAN-D4": 10.53, "B2GP-PLYP-D3(BJ)": 10.66}, "agreement": "They agree on its sign, and span 0.13 eV (1% of ωB97M-V's).", "of_which_eV": {"zero-point": -0.14, "spin–orbit": 0.0}, "dissociation_energy_of_NbF5(C2H4)⁺_into_these_in_ωB97M-V_eV": 0.54}, {"dissociative attachment": "e⁻ + NbF5(C2H4) → NbF5⁻ + C2H4", "eV": {"ωB97M-V": -1.59, "PBE0-D3(BJ)": -1.48, "r²SCAN-D4": -1.18, "B2GP-PLYP-D3(BJ)": -1.47}, "agreement": "They agree on its sign, and span 0.41 eV (26% of ωB97M-V's).", "of_which_eV": {"zero-point": -0.14, "spin–orbit": -0.01}, "dissociation_energy_of_NbF5(C2H4)⁻_into_these_in_ωB97M-V_eV": 0.48}, {"ion pair": "e⁻ + NbF5(C2H4) → NbF5⁻ + C2H4⁺ + e⁻", "eV": {"ωB97M-V": 8.65, "PBE0-D3(BJ)": 8.73, "r²SCAN-D4": 8.99, "B2GP-PLYP-D3(BJ)": 8.8}, "agreement": "They agree on its sign, and span 0.34 eV (4% of ωB97M-V's).", "of_which_eV": {"zero-point": -0.2, "spin–orbit": -0.01}}]}], "notes": ["In ωB97M-V the lowest dissociative ionisation here is e⁻ + NbF5(C2H4) → NbF5 + C2H4⁺ + 2 e⁻, at 10.61 eV. It's the lowest in the other methods too.", "In ωB97M-V the lowest dissociative attachment here is e⁻ + NbF5(C2H4) → NbF5⁻ + C2H4, at -1.59 eV. It's the lowest in the other methods too."]}, "structures": [{"species": "NbF5(C2H4)", "spin": "singlet", "in_ωB97X-D3(BJ)": {"parts": [{"part": "Nb", "count": 1, "Hirshfeld_charge_e": 1.07}, {"part": "F", "count": 4, "distances_Å": {"Nb–F": 1.863}, "Hirshfeld_charge_e": -0.24}, {"part": "F", "count": 1, "distances_Å": {"Nb–F": 1.827}, "Hirshfeld_charge_e": -0.21}, {"part": "C2H4", "count": 1, "distances_Å": {"Nb–C": [2.866, 2.869]}, "Hirshfeld_charge_e": 0.13}], "angles_degrees": {"C2H4–Nb–F": [76, 83, 180], "F–Nb–F": [88, 97, 104, 153, 166]}, "zero_point_energy_eV": 1.788, "atoms_Å": "Nb 0.000 0.000 0.000; F 0.678 -0.175 -1.726; F 0.832 -1.619 0.431; F -1.701 -0.654 -0.137; F -0.410 1.781 -0.399; F 0.142 0.491 1.792; C 2.820 0.387 0.360; C 2.373 1.606 0.053; H 3.159 -0.301 -0.407; H 2.879 0.048 1.389; H 2.332 1.952 -0.974; H 2.052 2.301 0.822"}}, {"species": "NbF5(C2H4)⁺", "spin": "doublet", "⟨S²⟩_in_ωB97M-V": 0.75, "starts_relaxed": {"by the learned potential": 22, "by DFT": 3}, "in_ωB97X-D3(BJ)": {"parts": [{"part": "Nb", "count": 1, "Hirshfeld_charge_e": 1.23, "Hirshfeld_spin": 0.01}, {"part": "F", "count": 1, "distances_Å": {"Nb–F": 2.005}, "Hirshfeld_charge_e": -0.2, "Hirshfeld_spin": 0.09}, {"part": "F", "count": 4, "distances_Å": {"Nb–F": 1.815}, "Hirshfeld_charge_e": -0.18, "Hirshfeld_spin": 0.0}, {"part": "C2H4", "count": 1, "distances_Å": {"Nb–C": [3.922, 4.594]}, "Hirshfeld_charge_e": 0.71, "Hirshfeld_spin": 0.89}], "angles_degrees": {"C2H4–Nb–F": [2, 84, 85, 88, 177], "F–Nb–F": [85, 86, 94, 95, 119, 120, 179]}, "zero_point_energy_eV": 1.731, "atoms_Å": "Nb 0.000 0.000 0.000; F -0.774 0.875 1.629; F -0.928 -1.476 0.503; F -0.848 1.312 -0.929; F 0.726 -0.766 -1.480; F 1.610 0.354 0.768; C -1.035 2.267 3.029; C -2.043 1.629 3.778; H 0.001 2.203 3.341; H -1.297 3.016 2.291; H -1.786 0.962 4.594; H -3.090 1.780 3.537"}}, {"species": "NbF5(C2H4)⁻", "spin": "doublet", "⟨S²⟩_in_ωB97M-V": 0.75, "starts_relaxed": {"by the learned potential": 22, "by DFT": 3}, "in_ωB97X-D3(BJ)": {"parts": [{"part": "Nb", "count": 1, "Hirshfeld_charge_e": 0.79, "Hirshfeld_spin": 0.58}, {"part": "F", "count": 2, "distances_Å": {"Nb–F": 1.972}, "Hirshfeld_charge_e": -0.37, "Hirshfeld_spin": 0.06}, {"part": "F", "count": 1, "distances_Å": {"Nb–F": 1.919}, "Hirshfeld_charge_e": -0.34, "Hirshfeld_spin": 0.03}, {"part": "F", "count": 2, "distances_Å": {"Nb–F": 1.914}, "Hirshfeld_charge_e": -0.31, "Hirshfeld_spin": 0.0}, {"part": "C2H4", "count": 1, "distances_Å": {"Nb–C": [2.478, 2.478]}, "Hirshfeld_charge_e": -0.1, "Hirshfeld_spin": 0.27}], "angles_degrees": {"C2H4–Nb–F": [80, 94, 180], "F–Nb–F": [86, 90, 91, 99, 100, 161, 172]}, "zero_point_energy_eV": 1.742, "atoms_Å": "Nb 0.000 0.000 0.000; F -1.841 0.707 0.040; F 0.231 0.868 1.696; F 1.870 -0.593 0.199; F 0.547 1.422 -1.159; F -0.621 -1.712 0.590; C -0.927 -0.848 -2.136; C 0.358 -1.296 -2.082; H -1.750 -1.451 -1.771; H -1.180 0.083 -2.629; H 0.600 -2.269 -1.671; H 1.170 -0.736 -2.530"}}], "run_times": ["ωB97X-D3(BJ) relaxations of a neutral species, with its vibrations, and its single points in four functionals and with spin–orbit coupling, and its ions at that structure, its Hartree–Fock orbitals and its dipole in small fields, in PySCF, 2 runs (11 to 12 atoms): 1,255 to 2,643 s each on 8 vCPUs (AMD EPYC).", "search over the ions' shapes, conformers and spins, with the learned potential OrbMol-v2, 4 runs (6 to 12 atoms): 25 to 77 s each on 4 vCPUs (AMD EPYC).", "ωB97X-D3(BJ) relaxations of a cation, with its vibrations, and its single points in four functionals and with spin–orbit coupling, in PySCF, 2 runs (11 to 12 atoms): 573 to 1,919 s each on 8 vCPUs (AMD EPYC).", "ωB97X-D3(BJ) relaxations of an anion, with its vibrations, and its single points in four functionals and with spin–orbit coupling, in PySCF, 2 runs (11 to 12 atoms): 1,191 to 2,143 s each on 8 vCPUs (AMD EPYC).", "search over shapes, conformers and spins, with the learned potential OrbMol-v2 (11 atoms): 46 s on 4 vCPUs (AMD EPYC).", "ωB97X-D3(BJ) relaxations of a neutral species, with its vibrations, and its single points in four functionals and with spin–orbit coupling, and its ions at that structure, its Hartree–Fock orbitals and its dipole in small fields, in PySCF, 3 runs (1 to 6 atoms): 14 to 707 s each on 4 vCPUs (AMD EPYC).", "ωB97X-D3(BJ) relaxations of a cation, with its vibrations, and its single points in four functionals and with spin–orbit coupling, in PySCF, 3 runs (1 to 6 atoms): 10 to 1,369 s each on 4 vCPUs (AMD EPYC).", "ωB97X-D3(BJ) relaxations of an anion, with its vibrations, and its single points in four functionals and with spin–orbit coupling, in PySCF, 2 runs (1 to 6 atoms): 13 to 857 s each on 4 vCPUs (AMD EPYC).", "ωB97X-D3(BJ) relaxations of an anion, in PySCF (6 atoms): 246 s on 4 vCPUs (Intel Xeon)."]}